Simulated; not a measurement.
{"formula": "Ca6AgIn", "space_group": "I4/mmm", "property": "Bader charges", "method": {"name": "r²SCAN, with Bader's analysis of the density", "program": "our DFT code", "known_error": "In our tests on over 100 crystals, our DFT code's and VASP's mean charges of an element differed by 0.01 e in the median, and by about 0.3 e at most, in perchlorates, where our DFT code's match a calculation with all the electrons."}, "notes": ["Sites are numbered by element in the order of the structure's list, and are given only where an element's atoms differ by 0.05 e or more.", "A Bader charge is not an oxidation state: in a salt it's usually smaller, and in an alloy it also counts how the atoms share the space.", "Our own script averages the atoms' charges, and gives any maximum of the density on a bond between two like atoms of a non-metal or metalloid to those atoms.", "Electrons between the atoms, as in an electride, count as an atom's unless the density has a maximum there."], "values": {"mean_charges_e": {"Ca": 0.69, "Ag": -1.85, "In": -2.27}, "charges_of_unlike_sites_e": {"Ca1": -0.31, "Ca2": 1.19}, "mean_basin_volumes_Å3": {"Ca": 29.6, "Ag": 46.5, "In": 55.3}}, "structure": {"cell": {"a": 5.437, "c": 18.889}, "sites": [["Ca", "4e", 0, 0, 0.2517], ["Ca", "8g", 0, 0.5, 0.0949], ["Ag", "2a", 0, 0, 0], ["In", "2b", 0, 0, 0.5]], "relaxed_in": "r²SCAN", "starting_structure": "a calculated one from the Alexandria database"}, "ground_state": {"method": "r²SCAN", "program": "our DFT code", "energy_above_hull_meV_per_atom": 68, "magnetic_order": "none"}, "run_times": {"this_property": ["Our DFT code, r²SCAN single point with Bader charges (8 atoms, 392 k-points): 22 s on 4 vCPUs (AMD EPYC)."]}}